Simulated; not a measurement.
{"formula": "KAg2TaSe4", "space_group": "Ama2", "property": "effective masses", "method": {"name": "r²SCAN+rVV10 without spin–orbit coupling or phonons, as the bare bands' conductivity masses, averaged over each edge's carriers at 300 K", "program": "The DFT code and BoltzTraP2 26.3.1", "known_error": "In our tests against HSE06 with spin–orbit coupling, r²SCAN's mean masses were 8% off for the electrons of 12 semiconductors and 13% off for the holes of nine, which were mostly too light."}, "notes": ["A carrier's mass is the harmonic mean over directions.", "The distance to the next band is the least at one k-point, among the states within 0.1 eV of the edge.", "Spin–orbit coupling on its heavy atoms can change the masses markedly.", "Coordinates of k are in the reciprocal axes of the conventional cell.", "The remaining notes are on the crystal's structure and ground state.", "r²SCAN+rVV10 puts Cu's and Ag's filled d levels too high, so such a compound's gap is typically 0.6 to 1.1 eV too narrow, and can close."], "caution": "Some of these results are doubtful; see the notes after them.", "values": {"electron_mass_mₑ": 1.4, "electron_masses_by_direction_mₑ": {"along a": 0.72, "along c": 1.6, "along b": 6.6}, "electron_density_of_states_mass_mₑ": 2.4, "effective_density_of_conduction_states_at_300_K_per_cm3": 9.2e+19, "conduction_bottom_at": "near k = (0, 0, 0.44)", "distance_to_the_next_conduction_band_eV": 0.1, "hole_mass_mₑ": 1.4, "hole_masses_by_direction_mₑ": {"along a": 0.71, "along b": 2.6, "along c": 2.8}, "hole_density_of_states_mass_mₑ": 2.7, "effective_density_of_valence_states_at_300_K_per_cm3": 1.1e+20, "valence_top_at": "zone-boundary point k = (0, 0.5, 0.5)", "distance_to_the_next_valence_band_eV": 0.07}, "structure": {"cell": {"a": 7.849, "b": 19.693, "c": 6.033}, "sites": [["K", "4b", 0.25, 0.1855, 0], ["Ag", "4a", 0, 0, 0.2824], ["Ag", "4b", 0.25, 0.3803, 0.2242], ["Ta", "4b", 0.25, 0.3839, 0.7231], ["Se", "4b", 0.25, 0.2808, 0.51], ["Se", "4b", 0.25, 0.4861, 0.4876], ["Se", "8c", -0.008, 0.3785, 0.949]], "relaxed_in": "r²SCAN+rVV10", "starting_structure": "a calculated one from the Materials Project"}, "ground_state": {"method": "r²SCAN+rVV10", "program": "dft", "energy_above_hull_meV_per_atom": 18, "magnetic_order": "none"}, "notes_on_the_results": {"notes": ["HSE06 puts the valence top at zone-boundary point k = (0, 1, 0), so the holes' masses may differ from these."]}, "run_times": {"this_property": ["r²SCAN+rVV10 single point with band energies, 5 runs (16 atoms, 24 k-points): from 27 s (bands at 34 k-points) to 1.8 min (bands at 320 k-points) on 16 vCPUs (AMD EPYC), summing to 5.7 min.", "r²SCAN+rVV10 single point with band energies (16 atoms, 24 k-points, bands at 12 k-points): 34 s on 4 vCPUs (AMD EPYC).", "BoltzTraP2, band interpolation and Boltzmann transport (16 atoms, 8 bands, 465 irreducible k-points): 20 s on 4 vCPUs (AMD EPYC).", "Together these used 95 vCPU-minutes."]}}